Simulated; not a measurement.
{"formula": "Sc2ZrCu9", "space_group": "R-3m", "property": "optical response and colour of a metal", "method": {"name": "r²SCAN", "program": "dft", "known_error": "In our tests on 21 metals, its reflectance near 633 nm missed the measured one by 4 percentage points in the median, but by 19 to 28 in copper, TiN and AuAl₂, and in an earlier test by 38 in VN."}, "notes": ["The spectrum is that of independent particles, without local fields or spin–orbit coupling. The free electrons' damping isn't calculated, but taken as 0.1 eV. The transitions between bands are smeared by 0.1 eV, and their lifetimes, which would smooth peaks and dips, are left out.", "A reflectance is a flat surface's at normal incidence, and the colour is that of its mirror reflection in daylight. They and ε are means over polarisations. The film is free-standing and has that mean ε, and the sunlight is AM1.5G. The sphere is far smaller than the wavelength, and a value for a range is a mean over photon energy.", "r²SCAN puts the filled d bands of Cu too high, so any transitions from them begin too low, in a true metal by some tenths of an eV.", "The lowest plasmon is taken as the first energy at which ε₁ rises through zero with an ε₂ under 2, or under 5 if that zero is sharp. The strongest peak of energy loss can lie far higher. Over 8 eV ε₁ often grazes zero, so the plasmon can be many eV wide, and another zero could have counted. Its energy hasn't been tested against measurement."], "values": {"unscreened_plasma_energy_of_free_electrons_eV": 3.83, "polarisation_of_plasmon_and_onset": "none, as they are those of the mean ε", "lowest_plasmon_eV": 13.01, "interband_onset_eV": null, "reflectance_percent": {"450 nm": 46, "550 nm": 58, "633 nm": 61, "650 nm": 62}, "permittivity_at_633_nm": {"ε1": -7.6, "ε2": 15}, "interband_ε2": {"0.5 eV": 103, "0.75 eV": 63, "1 eV": 46, "1.25 eV": 29, "1.5 eV": 21, "2 eV": 14, "3 eV": 10, "5 eV": 6.8}, "plasmonic_quality_−ε1/ε2_at_633_nm": 0.52, "colour_CIELAB": {"L*": 80, "a*": 0, "b*": 11, "C*": 11}, "sunlight_absorbed_by_an_opaque_piece_percent": 34, "daylight_through_a_10_nm_film_percent": 33, "width_of_hyperbolic_range_eV": 0.0, "absorption_of_a_small_sphere_in_water_um2_per_um3": {"400 to 700 nm": 22, "700 to 1350 nm": 4.4}, "mean_interband_ε2_from_800_to_2500_nm": 47}, "structure": {"cell": {"a": 4.916, "c": 24.275}, "sites": [["Sc", "6c", 0, 0, 0.1408], ["Zr", "3a", 0, 0, 0], ["Cu", "3b", 0, 0, 0.5], ["Cu", "6c", 0, 0, 0.333], ["Cu", "18h", 0.1657, 0.8343, 0.2499]], "relaxed_in": "r²SCAN", "starting_structure": "a calculated one from the Alexandria database"}, "ground_state": {"method": "r²SCAN", "program": "dft", "energy_above_hull_meV_per_atom": 50, "magnetic_order": "none"}, "notes_on_the_results": {"notes": ["The free electrons' plasma energy is 3.83 eV (3.8 across c and 3.9 along c). The mean ε₁ first rises through zero at 3.32 eV, but with an ε₂ of 10 that is too damped to count as a plasmon. The lowest zero that is sharp, or has little loss, is the plasmon at 13.01 eV.", "Up to 8 eV, the mean ε₂ of the transitions between bands has a local peak of 5.5 at 6.4 eV. It is already over 1 at 0.3 eV, the lowest energy that is looked at, so no onset is given. A clear window, in which it stays under 1 just above the plasmon, is looked for only where the plasmon lies under 5 eV.", "At 633 nm, depending on the polarisation, it reflects 62% across c and 59% along c, a contrast of 3 points.", "The absorption of a small sphere of it in water has no strong, clear peak between 0.5 and 5 eV, but rises to 75 μm² per μm³ by 5 eV. The sphere's plasmon needs ε₁ near −3.5 and a small ε₂.", "From 2.93 eV to 3.49 eV, ε₁ is negative for one polarisation and positive for another, and that is the widest of several such stretches. But to count as hyperbolic it has to be larger in size than ε₂ in both, and no such range is 0.05 eV wide. Within that stretch it comes nearest at 3.26 eV, where ε is −1.1 + 10i across c and 1.1 + 9.7i along c."]}, "run_times": {"this_property": ["r²SCAN single point with independent-particle optics (12 atoms, 392 k-points, 173 bands, k·p interpolation between the k-points): 3.2 min on 4 vCPUs (Intel Xeon)."]}}